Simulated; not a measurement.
{"what": "Modifying a surface, as before an etch: NH₂ replaced by F, on GaN(0001), with NH₂ on three in four of the top Ga atoms and NH₃ on the rest", "coverage": "6 exchanges in the cell, which is 5.7 per nm², or 1/2 for each (1×1) cell of the unreconstructed face", "series": "The coverage changes, through 1, 3, 6 and 9 in the cell.", "method": "Plane-wave PAW DFT in our DFT code, with a smooth cutoff centred on 570 eV, a Γ-centred 2×2 mesh, a dipole correction, and Gaussian smearing of 0.02 eV, extrapolated to zero. Slabs and gases were relaxed in r²SCAN+rVV10. RPBE, rev-vdW-DF2 and HSE06 are single points on the r²SCAN+rVV10 structures and lattice, and of those only rev-vdW-DF2 has dispersion. The cell keeps the untreated lattice, so a modified layer can be strained. Energies have no zero-point, thermal or spin–orbit terms, and none is a barrier. Each slab's energy had a search for lower electronic states, spin-polarised ones included (a lighter one in HSE06). Each gas is the lowest of a few shapes, in each functional's own lowest spin, which needn't be the measured ground state.", "starting_surface": "Ga₄₈H₃₆N₆₀, over 104.9 Å². The slab was cut from the bulk crystal, with 4 bilayers, and H on three in four of the back's N atoms, which fills its bands. The lowest 2 bilayers and those H are held. The best arrangements from annealing with the learned potential PET-MAD-S were at most 0.01 eV lower in DFT. The slab is undoped, so the field of the crystal's spontaneous polarisation isn't screened by carriers.", "search": "Basin hopping with short anneals, on the learned potentials PET-MAD-XS and PET-MAD-S (1.6), which have no spin, tried 8,566 structures, with the added atoms on the surface, in its bonds and beneath it. The lowest structures on like materials and with other added elements were also tried here, first on a learned potential. The surface's own atoms could move, but none was added or lost beyond the exchange, which fixes only the net composition. A structure didn't count if a molecule had come off (but for a hydride that hydrogen bonds hold), if two like added atoms had bonded, if one lay among the held atoms, or if it stood over 6 Å above the starting top. DFT calculated 16 of them and relaxed 11, with PET-MAD-S choosing the optimiser's steps. The lowest in this cell needn't be the real surface's form, nor one that it can reach.", "known_errors": "This surface's values haven't been checked against measurements. On elemental metals, r²SCAN+rVV10 overbound 14 measured adatoms by a mean 12% of their bonds (0.41 eV), and RPBE erred by 5%. Against nine measured enthalpies of reactions among main-group gases, the bare electronic energies were off by a mean 2% (0.16 eV) in r²SCAN+rVV10, 8% in RPBE, 5% in rev-vdW-DF2 and 2% in HSE06. Against four of tungsten's fluorides, which also lack spin–orbit coupling, r²SCAN+rVV10 overbound by a mean 7% (0.9 eV). Removal energies haven't been checked against measurements, and aren't etch rates. They can jump by several eV between coverages, with how well the hole heals. Of about 1,600 whose remaining atoms another calculation also reached, a fifth were over 10% lower with the rest in its lowest known form. RPBE's removal energies can be far below the others'. In one test each on Si, TiN and HfO₂, relaxing the slabs in RPBE at its own volume raised them by 1, 5 and 19% (up to 0.65 eV), which closed under a fifth of that difference. A second search, twice as hard and from another seed, ended over 0.05 eV a cell above or below the first in 3 of 78 plain overlayers, and in 33 of 76 rebuilt layers. Those 33 differed by a median 3% of the mean reaction energy (0.04 eV), and four by over 10%. On the same structures and one k-point, VASP differed from our DFT code by a mean 0.7% in both 173 reaction energies (0.01 eV) and 100 removal energies (0.03 eV).", "lowest_structure_in_r²SCAN+rVV10": "The added atoms lie on the surface, and break none of its back bonds.", "reaction_energies_eV (negative is downhill)": [{"reaction": "NH₂(surface) + HF(g) → F(surface) + NH₃(g)", "mean_from_the_starting_surface": {"r²SCAN+rVV10": -1.02, "RPBE": -1.25, "rev-vdW-DF2": -0.97, "HSE06": -1.08}, "methods_on_its_sign": "they agree", "mean_from_3_to_6_in_the_cell": {"r²SCAN+rVV10": -0.89, "RPBE": -1.11, "rev-vdW-DF2": -0.84, "HSE06": -0.95}}, {"reaction": "NH₂(surface) + 1/2 F₂(g) → F(surface) + 1/2 N₂(g) + H₂(g)", "mean_from_the_starting_surface": {"r²SCAN+rVV10": -2.83, "RPBE": -3.14, "rev-vdW-DF2": -2.84, "HSE06": -2.87}, "methods_on_its_sign": "they agree"}], "taking_off_an_atom": {"about": "The energy to take one atom of the surface into the gas, alone or with ligands from within 5 Å. PET-MAD-S ranked up to 12 unlike atoms that have enough within that reach, mostly with only their own and the nearest others, and DFT relaxed what the easiest of those left behind. That had no further search, so each value is an upper bound on its reaction's energy in this cell. A lone atom was taken from a modified site. Bonds and moves are net changes, since a like atom can drop into the hole. Only these products were tried.", "from_this_surface": [{"leaves_as": "GaF₃(g)", "its_unpaired_electrons_in_r²SCAN+rVV10": 0, "energy_eV": {"r²SCAN+rVV10": 8.25, "RPBE": 6.14, "rev-vdW-DF2": 7.55, "HSE06": 7.3}, "methods_on_the_sign": "they agree", "bonds_cut": {"Ga–N": 3, "Ga–F": 2}, "its_ligands": "It had 1 of its 3 ligands, and took 2 from other atoms.", "atoms_tried": 4, "largest_move_of_the_rest_Å": 0.47}]}, "the_modified_layer": {"about": "All in r²SCAN+rVV10, as means over each group. For the surface's own atoms, two numbers are the values before and after the modification. Bonds are judged by distance. A back bond joins two of the starting surface's atoms, other than H and terminal groups, and counts as broken once it's 25% longer or another atom has gone into it. ICOHP (more negative for a stronger covalent bond, and not a bond energy) and the bond order ICOBI come from our DFT code's own, still provisional projection, and compare only between bonds of the same elements. Bader's charges are left out where their basins are in doubt. Löwdin's depend on the projection, and show only trends.", "added_atoms": [{"atoms": "6 F, bonded to 1 Ga", "height_over_those_Å": 1.8, "Bader_charge_e": -0.78, "Löwdin_charge_e": -0.53, "F–Ga": {"length_Å": 1.805, "ICOHP_eV": -6.51, "ICOBI": 0.58}}], "lowest_and_highest_added_atom_over_the_starting_top_Å": [-0.7, -0.7], "mean_distance_to_the_nearest_like_added_atom_Å": {"F": 3.18}, "the_surface's_atoms": [{"atoms": "6 Ga, bonded to 1 F of the added atoms", "rise_Å": -0.07, "Bader_charge_e": [1.68, 1.77], "change_of_Löwdin_charge_e": 0.14, "back_bonds_an_atom": {"before": 3.0, "kept": 3.0}, "kept_back_bonds": {"to": "N", "length_Å": [1.949, 1.933], "ICOHP_eV": [-5.63, -5.79], "ICOBI": [0.662, 0.671]}}], "broken_back_bonds_in_the_cell": 0}, "levels_eV": {"about": "The edges are the highest filled and lowest empty levels on the mesh, from the vacuum over the top face. The whole slab's are often states of its untreated back, so the upper half's take only levels with a third or more of their weight above about the starting slab's middle, and can jump by 1 eV or more as a level crosses that share. They are a thin slab's, which may be surface states, and aren't the bulk's ionisation energy or electron affinity.", "edges": {"r²SCAN+rVV10": {"before": {"whole_slab": [-5.29, -2.61], "upper_half": [-5.29, -1.78]}, "after": {"whole_slab": [-6.16, -3.65], "upper_half": [-6.16, -2.78]}}, "HSE06": {"before": {"whole_slab": [-5.84, -2.39], "upper_half": [-5.84, -1.61]}, "after": {"whole_slab": [-6.82, -3.48], "upper_half": [-6.82, -2.66]}}}, "rise_of_the_vacuum_level_over_the_held_atoms'_potential": {"r²SCAN+rVV10": 1.03, "RPBE": 0.99, "rev-vdW-DF2": 0.98, "HSE06": 1.09}}, "other_structures": {"others_that_r²SCAN+rVV10_relaxed_to_within_0.01_to_0.2_eV_a_cell": 4, "some_with_other_sites_or_bonds (which needn't be the next lowest)": [{"r²SCAN+rVV10_energy_above_this_one_eV_a_cell": 1.77, "added_atoms": "6 F bonded to 1 Ga. Broken bonds of the surface's own: 1."}]}, "structure": {"about": "Relaxed in r²SCAN+rVV10, in Cartesian Å, and without its 81 deepest atoms.", "cell": [[11.006, 0.0, 0.0], [-5.503, 9.531, 0.0], [0.0, 0.0, 31.0]], "added": ["F 7.43 3.25 13.13", "F 1.93 0.07 13.13", "F 1.93 6.43 13.13", "F 4.54 4.61 13.13", "F 10.04 1.44 13.13", "F -0.96 7.79 13.13"], "others": ["H -3.17 6.97 13.77", "H 7.83 0.62 13.77", "H 2.33 3.80 13.77", "H 1.55 8.68 13.74", "H 1.55 2.33 13.74", "H 7.05 5.51 13.74", "H 4.70 2.46 13.70", "H 4.70 8.82 13.70", "H -0.80 5.64 13.70", "H -1.66 4.21 13.68", "H 3.84 7.38 13.68", "H 3.84 1.03 13.67", "H 5.54 0.98 13.53", "H 5.54 7.34 13.53", "H 0.04 4.16 13.53", "N 7.11 6.43 13.31", "N 7.11 0.07 13.31", "N 1.60 3.25 13.31", "N -0.85 4.70 13.31", "N 4.66 1.52 13.31", "N 4.66 7.88 13.31", "Ga 1.82 9.53 11.45", "Ga 7.32 6.35 11.45", "Ga 1.82 3.17 11.45", "Ga -0.92 4.77 11.33", "Ga 4.59 1.59 11.33", "Ga 4.59 7.95 11.33", "Ga 10.09 1.57 11.33", "Ga -0.92 7.92 11.33", "Ga 4.58 4.75 11.33", "Ga 7.34 3.18 11.33", "Ga 1.84 0.01 11.33", "Ga 1.84 6.36 11.33", "N 6.42 4.77 10.73", "N 0.92 1.60 10.73", "N 0.92 7.95 10.73", "N -1.82 3.17 10.73", "N -4.58 7.95 10.73", "N -1.82 9.53 10.73", "N 3.68 6.35 10.73", "N 6.42 1.59 10.73", "N 0.92 4.77 10.73", "N -1.85 6.34 10.73", "N 3.65 3.16 10.73", "N 3.65 9.52 10.73"]}, "run_times": ["r²SCAN+rVV10 relaxation of the starting surface in our DFT code, with other functionals' single points (144 atoms): 469 s on 16 vCPUs (AMD EPYC).", "r²SCAN+rVV10 relaxations of a gas in our DFT code, with other functionals' single points, 6 runs (2 to 4 atoms): 29 to 1,851 s each on 8 vCPUs (AMD EPYC, Intel Xeon).", "r²SCAN+rVV10 relaxations with the treatment undone, in our DFT code (144 atoms): 862 s on 16 vCPUs (Intel Xeon).", "HSE06 single points in our DFT code, from r²SCAN+rVV10's states, 2 runs (132 to 144 atoms): 39 to 80 s each on one H100.", "basin hopping on the learned potentials PET-MAD-XS and PET-MAD-S (1.6), 2 runs (132 atoms): 3,292 to 5,230 s each on 16 vCPUs (AMD EPYC, Intel Xeon).", "r²SCAN+rVV10 relaxations of a coverage's candidates in our DFT code, with other functionals' single points (132 atoms): 4,711 s on 16 vCPUs (AMD EPYC).", "relaxations with a learned potential, and not DFT, 4 runs (132 atoms): 1 s each on one shared H100.", "r²SCAN+rVV10 relaxations of the surfaces that products leave behind, in our DFT code, with other functionals' single points (128 atoms): 985 s on 16 vCPUs (Intel Xeon)."]}